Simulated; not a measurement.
{"formula": "Mg2ScCr3Se8", "space_group": "R-3m", "property": "altermagnetism and spin splitting", "method": {"name": "r²SCAN", "program": "dft", "known_error": "Its classing of a given order agreed with a second analysis for all 137 antiferromagnets in our tests, so it is as sure as the calculated order and structure."}, "notes": ["The remaining notes are on the crystal's structure and ground state.", "r²SCAN can choose the wrong magnetic order, or give one to a crystal that really has none."], "caution": "The crystal's structure or ground state is in some doubt; see the notes after the results.", "structure": {"cell": {"a": 7.665, "c": 18.763}, "sites": [["Mg", "6c", 0, 0, 0.3758], ["Sc", "3a", 0, 0, 0], ["Cr", "9d", 0.5, 0, 0.5], ["Se", "6c", 0, 0, 0.2376], ["Se", "18h", 0.155, 0.845, 0.0915]], "relaxed_in": "r²SCAN", "starting_structure": "a calculated one, made by putting other elements into a structure from the Materials Project or the Crystallography Open Database and relaxing it with the learned potential PET-OMat"}, "values": {"is_altermagnet": false, "largest_spin_moment_within_a_sphere_μB": 2.95}, "ground_state": {"method": "r²SCAN", "program": "dft", "energy_above_hull_meV_per_atom": 21, "magnetic_order": "antiferromagnetic"}, "notes_on_the_results": {"notes": ["In the calculated order, spins are parallel out to 3.83 Å, and opposed in half of the Cr–Cr pairs at 6.64 Å and in half at 7.66 Å. The real crystal's pattern can be another.", "It isn't an altermagnet, since a translation takes one spin's atoms to the other's, which makes the two spins' bands the same at every k-point. None of the orders that were searched is one.", "The remaining notes are on the crystal's structure and ground state.", "Without a U, the gap in r²SCAN of a compound with moments on an open d shell can be several times too narrow."]}}